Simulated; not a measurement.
{"formula": "Cu2HgSiTe4", "space_group": "I-42m", "property": "point defect", "of": {"defect": "P on Si's site"}, "method": {"name": "HSE06 supercell at one k-point, with the atoms relaxed from where r²SCAN+rVV10 left them after a search in PBEsol, and corrected for its size, with r²SCAN+rVV10's changes of energy in a larger supercell of 128 atoms", "program": "VASP 6.6.1, with our DFT code for the band gap and the permittivities, our DFT code for the step to the valence-band top and the gap's change on relaxing, and pydefect 0.10.1 for the correction", "known_error": "Twenty donors' levels were 0.13 eV from measured ones on average, but the eight deeper than 0.1 eV were 0.3 off and the worst 1.2; those tests had no larger supercell and no relaxation in the hybrid. Any check of this hybrid's levels against measurement, here or in the notes, used r²SCAN's step from the supercell's highest filled level to the valence-band top. None was repeated with the hybrid's own step, which is used here. That step is calculated in our DFT code, and is taken to be the same in VASP."}, "notes": ["Charges from +1 to −1 were calculated, in a supercell of 48 atoms whose images lie 11.3 Å apart. There, at one mean-value k-point, away from Γ, VASP relaxed eleven defect structures with PBEsol, and then, with r²SCAN+rVV10, the best at each charge that the defect held. A relaxation stops, often at its first step in the second functional, once it is predicted to gain under 4 meV more in the first or 8 meV in the second, and that gain is counted. One that runs out of steps may have up to 50 meV left. The size correction (after Kumagai and Oba) uses a static permittivity of 13.5 to 16.0 by axis, from our DFT code's perturbation theory with r²SCAN. That functional gives this crystal a direct gap of only 0.36 eV, so the permittivity is a rough one, from a coarse k-mesh that avoids the points of high symmetry.", "Only the nearest neighbours are listed, so longer bonds may be left out.", "The remaining notes are on the crystal's structure and ground state.", "The ground state's two gaps alone don't show whether spin–orbit coupling has inverted the bands.", "r²SCAN+rVV10 puts Cu's and Ag's filled d levels too high, so such a compound's gap is typically 0.6 to 1.1 eV too narrow, and can close.", "With spin–orbit coupling a gap in r²SCAN+rVV10 is usually too narrow, unless the bands are inverted, so it needn't be nearer the real one than the gap without."], "caution": "Some of these results are doubtful; see the notes after them.", "structure": {"cell": {"a": 6.116, "c": 11.78}, "sites": [["Cu", "4d", 0, 0.5, 0.25], ["Hg", "2a", 0, 0, 0], ["Si", "2b", 0, 0, 0.5], ["Te", "8i", 0.2295, 0.2295, 0.3646]], "relaxed_in": "r²SCAN+rVV10", "starting_structure": "a calculated one from the Materials Project"}, "values": {"host_band_gap_eV": 0.9, "stable_charges": [1, 0], "transition_levels": [{"charges": "+1/0", "above_valence_band_eV": 0.6, "below_conduction_band_eV": 0.29}], "capture_of_a_carrier": {"charge_before": 0, "captures": "hole", "zero_phonon_line_eV": 0.6, "relaxation_energy_eV": 0.2, "mean_phonon_energy_meV": 13, "huang_rhys_factor": null, "classical_barrier_to_nonradiative_capture_eV": null, "emission_peak_if_radiative_eV": 0.4, "emission_width_at_300_K_eV": 0.24}}, "ground_state": {"method": "r²SCAN+rVV10", "program": "our DFT code", "energy_above_hull_meV_per_atom": 0, "magnetic_order": "none"}, "notes_on_the_results": {"notes": ["VASP then relaxed the perfect cell and three of the defect's structures in HSE06, on the same lattice but without dispersion forces. The perfect cell's atoms moved by up to 0.03 Å, which gained 0.10 eV, and the defect's structures were given the same moves beforehand. The valence-band top is the perfect cell's highest level, moved by HSE06's own step from its k-point to the true top. The gap of 0.90 eV is HSE06's by our DFT code on r²SCAN's structure, plus the 0.05 eV by which relaxing widened it in the crystal's own cell. These values leave out spin–orbit coupling, which narrows the ground state's gap by 0.16 eV. The step from the perfect cell's highest filled level to the valence-band top is 0.20 eV, by two HSE06 runs in our DFT code: the relaxed perfect supercell at its one k-point, and the crystal's own cell on a k-mesh, with its atoms given that part of the supercell's moves which keeps the crystal's symmetry. Having only one k-point shifts that level, usually downwards through the exact exchange, and counting the step from it cancels that error.", "With r²SCAN+rVV10, VASP also relaxed the states that are stable or nearly so in a larger supercell, of 128 atoms whose images lie 17.0 Å apart, and corrected them likewise. That changed their energies by 0.00 eV at +1, −0.04 eV at 0 and −0.03 eV at −1. HSE06 wasn't run in that cell, and its energies at those charges are given the same changes.", "As the Fermi level rises through the gap, the defect's charge goes from +1 to 0. (+1/0) lies 0.60 eV above the valence-band top and 0.29 eV below the conduction-band bottom. No negative state was found to be stable in the gap (though the crossing (0/−1) lies only 0.02 eV inside the conduction band).", "Counting from the valence-band top, the study from r²SCAN+rVV10's energies, in HSE06's gap of 0.85 eV on r²SCAN's structure, has (+1/0) at 0.58 eV.", "At a charge of +1, it has 4 Te at 2.51 Å, where Si had 4 Te at 2.52 Å. At a charge of 0, with one unpaired electron and 72% of the atoms' spin on four Te and one P, it has 4 Te at 2.60 Å, where Si had 4 Te at 2.52 Å.", "The defect's own relaxation in HSE06 gained 0.01 eV at +1, 0.00 eV at 0 and 0.01 eV at −1.", "At a charge of 0 the defect can capture a hole from the valence-band top, which frees 0.60 eV. The atoms then move, by 4.5 amu^½ Å in mass-weighted distance, and give 0.20 eV to phonons, so the emission peaks at 0.40 eV. Of that relaxation, 0.03 eV is the correction for the cell's size, mostly for the ions' polarisation beyond it. The motion and its forces are only those within the cell. By the forces that set off that motion, the phonons' mean energy is 13 meV. That makes the band 0.12 eV wide at half its height in the cold, and 0.24 eV at 300 K. The classical barrier to capture and the Huang–Rhys factor are too sensitive to the small forces that were left on the initial structure to be given. Any error in HSE06's gap passes into these energies. Stiff modes rule the phonons' mean energy, so a Huang–Rhys factor made from it would be a lower bound. In our one test, HSE06 put the emission of C in GaN 0.6 eV too low.", "Not every starting structure settled in the search for a distortion that traps an electron at a charge of +1, so a lower state at a charge of 0 may have been missed."]}, "run_times": {"this_property": ["Our DFT code, r²SCAN single point, 2 runs (8 atoms): 7 s (75 k-points) and 16 s (200 k-points) on 4 vCPUs (AMD EPYC).", "Our DFT code, r²SCAN single point with band energies, 4 runs (8 atoms, 5×5×5 k-mesh): from 11 s (bands at 3 k-points) to 19 s (bands at 70 k-points) on 4 vCPUs (AMD EPYC), summing to 55 s.", "Our DFT code, HSE06 single point with band energies (8 atoms, 75 k-points, bands at 2 k-points): 59 s on 16 vCPUs (AMD EPYC).", "Our DFT code, HSE06 single point (8 atoms, 75 k-points): 40 s on 16 vCPUs (AMD EPYC).", "Our DFT code, r²SCAN DFPT permittivity and Born charges with their ground state (8 atoms, 75 k-points): 3.9 min on 16 vCPUs (AMD EPYC).", "Our DFT code, r²SCAN DFPT Γ-point phonons with their ground state (8 atoms, 75 k-points): 12 min on 16 vCPUs (AMD EPYC).", "pydefect, finite-size charge corrections, 16 runs: 2 to 4 s each on 4 vCPUs, summing to 46 s.", "Our DFT code, HSE06 single point of the perfect supercell for the step to the valence-band top (48 atoms, 1 k-point): 20 s on 16 vCPUs (Intel Xeon).", "Our DFT code, HSE06 single point with band edges, on the relaxed atoms, for the step to the valence-band top (8 atoms, 125 k-points): 23 s on 16 vCPUs (Intel Xeon).", "Our DFT code, HSE06 single point with band edges for the step to the valence-band top (8 atoms, 125 k-points): 22 s on 16 vCPUs (Intel Xeon).", "Its runs, timed or not, include those on the perfect crystal, and the semilocal search for the defect's structures."]}}